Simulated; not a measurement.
{"formula": "Y2PdCu2", "space_group": "C2/m", "property": "relaxed structure and formation energy", "method": {"name": "r²SCAN", "program": "dft", "known_error": "On alloys and other crystals with few anions or none in our tests, it missed measured formation enthalpies by 0.05 eV per atom and volumes by 1.5% on average. Its competing phases and elements may have used any of our builds. Put on one zero, their energies agreed within 0.13 meV per atom in nine of ten, but about one magnetic run in fifty ended in another state."}, "notes": ["A learned potential took the relaxation's first steps, and DFT finished it. No distortion of lower symmetry was looked for, except any that an order of spins or orbitals brings, so the crystal may be unstable against one.", "The hull is built from a list of measured and predicted phases of these elements, in the same method. Most of those were relaxed by a learned potential and then loosely by DFT, which in a few left the potential's cell as it was.", "In our tests the cohesive energies of 22 transition metals missed by 0.4 eV per atom on average, and a compound carries its elements' errors in proportion.", "The states at the Fermi level are averaged over about 0.1 eV.", "A label such as Y1 counts that element's sites, in the structure's order.", "The formation energy is relative to hcp Y (ferromagnetic in r²SCAN, unlike the real metal; the moments lower that metal by about 40 meV per Y atom), fcc Pd (ferromagnetic in r²SCAN, unlike the real metal; the moments lower that metal by about 10 meV per Pd atom) and fcc Cu.", "Our list of phases has no other structure of this formula, so none was compared."], "values": {"formation_energy_eV_per_atom": -0.46, "energy_above_hull_meV_per_atom": 55, "cohesive_energy_eV_per_atom": 4.49, "band_gap_eV": 0.0, "states_at_fermi_level_per_eV_per_atom": 0.62, "unenhanced_sommerfeld_coefficient_mJ_per_K2_per_mol_of_atoms": 1.46, "density_g_per_cm3": 6.82, "volume_Å3_per_atom": 20.02, "magnetic_order": "none", "dimensions_of_bonding": 3, "is_polar": false, "nearest_neighbours_Å": {"Cu–Cu": 2.48, "Pd–Cu": 2.53, "Y–Pd": 2.9, "Y–Cu": 2.91}, "neighbours": {"Y1": "3 Pd (2 at 2.90 and 1 at 3.02 Å), 7 Cu at 2.91 to 3.27 Å and 4 Y (2 at 3.55 and 2 at 3.76 Å) [1 more Pd at 3.44 Å]", "Y2": "6 Cu at 2.94 to 3.22 Å, 2 Pd at 2.99 Å and 6 Y at 3.55 to 3.76 Å", "Pd": "4 Cu (2 at 2.53, 1 at 2.61 and 1 at 2.85 Å) and 5 Y (2 at 2.90, 2 at 2.99 and 1 at 3.02 Å)", "Cu1": "1 Cu at 2.48 Å, 3 Pd (2 at 2.53 and 1 at 2.85 Å) and 6 Y at 2.91 to 3.27 Å", "Cu2": "1 Cu at 2.53 Å, 1 Pd at 2.61 Å (Cu–Cu–Pd 112°) and 7 Y at 2.94 to 3.11 Å"}, "shortest_distances_of_other_pairs_Å": {"Pd–Pd": 3.96}, "lowest_mixture_of_other_formulas": [{"formula": "YCu2", "space_group": "Imma", "share_of_atoms": 0.6, "formation_energy_eV_per_atom": -0.244, "structure_is_from": "the Materials Project"}, {"formula": "YPd", "space_group": "Cmcm", "share_of_atoms": 0.4, "formation_energy_eV_per_atom": -0.921, "structure_is_from": "the Materials Project"}], "energy_above_that_mixture_meV_per_atom": 55}, "structure": {"cell": {"a": 10.189, "b": 4.038, "c": 10.7, "beta": 114.55}, "sites": [["Y", "4i", 0.0161, 0, 0.341], ["Y", "4i", 0.1922, 0, 0.116], ["Pd", "4i", 0.2847, 0, 0.6698], ["Cu", "4i", 0.3663, 0, 0.4451], ["Cu", "4i", 0.4767, 0, 0.1071]], "relaxed_in": "r²SCAN", "before_relaxation": {"source": "a calculated one from the Alexandria database", "space_group": "C2/m", "cell": {"a": 10.283, "b": 4.043, "c": 10.757, "beta": 114.03}, "sites": [["Y", "4i", 0.0129, 0, 0.3391], ["Y", "4i", 0.1917, 0, 0.1157], ["Pd", "4i", 0.2865, 0, 0.6727], ["Cu", "4i", 0.3657, 0, 0.4467], ["Cu", "4i", 0.4742, 0, 0.107]]}}, "notes_on_the_results": {"notes": ["No lower state came from starting with parallel or opposed spins."]}, "run_times": {"relaxation_and_ground_state": ["The learned potential PET-MAD, first guess at the structure, which DFT may not use (10 atoms): 16 s on 4 vCPUs (AMD EPYC).", "r²SCAN single point, 3 runs (10 atoms): from 22 s (200 k-points, light settings) to 33 s (64 k-points, spin-polarised) on 4 vCPUs (Intel Xeon), summing to 78 s.", "r²SCAN single point, 9 runs: from 9 s (10 atoms, 200 k-points, spin-polarised, light settings) to 21 s (10 atoms, 540 k-points) on 16 vCPUs, summing to 2.1 min.", "r²SCAN relaxation (10 atoms, 240 k-points, 6 steps): 15 s on 16 vCPUs (AMD EPYC).", "r²SCAN single point with band energies (10 atoms, 240 k-points, bands at 282 k-points): 17 s on 16 vCPUs (Intel Xeon).", "Together these used 48 vCPU-minutes."]}}